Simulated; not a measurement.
{"formula": "SrAl2SiS6", "space_group": "C2/c", "property": "relaxed structure and formation energy", "method": {"name": "r²SCAN+rVV10", "program": "dft", "known_error": "On compounds with a large volume per atom in our tests, it missed measured formation enthalpies by 0.06 eV per atom and volumes by 1.7% on average. Its competing phases and elements may have used one too. Put on one zero, their energies agreed within 0.13 meV per atom in nine of ten, but about one magnetic run in fifty ended in another state."}, "notes": ["A learned potential took the relaxation's first steps, and DFT finished it. No distortion of lower symmetry was looked for, except any that an order of spins or orbitals brings, so the crystal may be unstable against one.", "The hull is built from a list of measured and predicted phases of these elements, in the same method. Most of those were relaxed by a learned potential and then loosely by DFT, which in a few left the potential's cell as it was.", "A label such as S1 counts that element's sites, in the structure's order.", "Our list of phases has no other structure of this formula, so none was compared.", "The gap in r²SCAN+rVV10 is typically 20 to 30% too narrow, by our tests."], "values": {"formation_energy_eV_per_atom": -1.339, "energy_above_hull_meV_per_atom": 81, "cohesive_energy_eV_per_atom": 4.61, "band_gap_eV": 3.28, "gap_is_direct": true, "least_direct_gap_eV": 3.28, "density_g_per_cm3": 2.45, "volume_Å3_per_atom": 24.56, "magnetic_order": "none", "dimensions_of_bonding": 3, "is_polar": false, "nearest_neighbours_Å": {"Si–S": 2.12, "Al–S": 2.22, "Sr–S": 2.96}, "neighbours": {"Sr": "8 S at 2.96 to 3.63 Å", "Al": "4 S (1 at 2.22, 1 at 2.23 and 2 at 2.27 Å) [AlS₄ tetrahedron, angles 101 to 128°]", "Si": "4 S (2 at 2.12 and 2 at 2.14 Å) [SiS₄ tetrahedron, angles 96 to 128°]", "S1": "1 Si at 2.12 Å, 1 Al at 2.23 Å (Si–S–Al 107°) and 1 Sr at 3.63 Å", "S2": "1 Si at 2.14 Å, 1 Al at 2.27 Å (Si–S–Al 124°) and 1 Sr at 2.96 Å", "S3": "2 Al at 2.22 and 2.27 Å (128° apart) and 2 Sr at 2.99 and 3.29 Å"}, "shortest_distances_of_other_pairs_Å": {"Al–Si": 3.51, "Sr–Si": 3.93, "Sr–Al": 4.0}, "lowest_mixture_of_other_formulas": [{"formula": "SrAl2S4", "space_group": "Fddd", "share_of_atoms": 0.7, "formation_energy_eV_per_atom": -1.706, "structure_is_from": "the Materials Project"}, {"formula": "SiS2", "space_group": "P2_1/c", "share_of_atoms": 0.3, "formation_energy_eV_per_atom": -0.753, "structure_is_from": "the Materials Project"}], "energy_above_that_mixture_meV_per_atom": 81}, "structure": {"cell": {"a": 12.425, "b": 13.017, "c": 6.716, "beta": 115.27}, "sites": [["Sr", "4e", 0, 0.1463, 0.25], ["Al", "8f", 0.2349, 0.0854, 0.8668], ["Si", "4e", 0, 0.6962, 0.25], ["S", "8f", 0.0745, 0.3837, 0.0545], ["S", "8f", 0.1397, 0.2312, 0.6952], ["S", "8f", 0.1589, 0.0333, 0.0946]], "relaxed_in": "r²SCAN+rVV10", "before_relaxation": {"source": "a calculated one from the Alexandria database", "space_group": "C2/c", "cell": {"a": 12.691, "b": 13.334, "c": 6.801, "beta": 116.23}, "sites": [["Sr", "4e", 0, 0.135, 0.25], ["Al", "8f", 0.2353, 0.0864, 0.8724], ["Si", "4e", 0, 0.6991, 0.25], ["S", "8f", 0.0767, 0.3826, 0.0501], ["S", "8f", 0.1345, 0.2268, 0.6914], ["S", "8f", 0.1614, 0.0317, 0.0984]]}}, "notes_on_the_results": {"notes": ["Through its 8 S, Sr shares edges with 2 Sr, 4 Al and 2 Si, and corners with 4 Al. Through its 4 S, Al shares edges with 2 Sr, and corners with 2 Sr, 2 Al (Al–S–Al 128°) and 2 Si. Through its 4 S, Si shares edges with 2 Sr, and corners with 4 Al.", "The formation energy is relative to fcc Sr (ferromagnetic in r²SCAN+rVV10, unlike the real metal; the moments lower that metal by about 8 meV per Sr atom), fcc Al, diamond Si and orthorhombic S₈.", "The SiS₂ in the mixture lies 7 meV per atom below a measured form, which is in space group Ibam (COD 1010272).", "No moments survive from a start with parallel spins.", "The band gap is direct, at the zone-boundary point k = (0, 1, 0). Here k is in the reciprocal axes of the conventional cell."]}, "run_times": {"relaxation_and_ground_state": ["The learned potential PET-MAD, first guess at the structure, which DFT may not use (20 atoms): 12 s on 4 vCPUs (AMD EPYC).", "r²SCAN+rVV10 single point, 2 runs (20 atoms): 7 s (18 k-points, spin-polarised) and 10 s (90 k-points) on 16 vCPUs (AMD EPYC).", "r²SCAN+rVV10 relaxation (20 atoms, 18 k-points, 6 steps): 10 s on 16 vCPUs (AMD EPYC).", "r²SCAN+rVV10 single point with band energies, 2 runs (20 atoms, 24 k-points): 7 s (bands at 5 k-points) and 15 s (bands at 68 k-points) on 16 vCPUs (AMD EPYC).", "Together these used 14 vCPU-minutes."]}}